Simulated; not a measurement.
{"formula": "Nd2Ru2O7", "space_group": "Fd-3m", "property": "magnetic ground state among collinear orders", "method": {"name": "r²SCAN", "program": "our DFT code", "known_error": "On insulators without a U in our tests, it told rightly whether a magnet has a net moment or is an antiferromagnet in 124 of 135, missed measured ordered moments by 0.4 μB on average, and gave an order to 9 of 22 that really have none. Its competing phases and elements may have used one too. Put on one zero, their energies agreed within 0.13 meV per atom in nine of ten, but about one magnetic run in fifty ended in another state."}, "notes": ["The moments are spins alone, and a site's is that within a sphere whose radius is about 0.4 of its atom's shortest bond. That holds only a third to three quarters of a 4d or 5d ion's spin.", "A label such as O2 counts that element's sites, in the structure's order.", "Nd is calculated as trivalent, with its 4f electrons held in the core, so their moment and levels are left out. Its PAW file is pslibrary's, regenerated with an added f projector that was set by agreement with VASP."], "caution": "Some of these results are doubtful; see the notes after them.", "structure": {"origin_choice": 2, "cell": {"a": 10.381}, "sites": [["Nd", "16c", 0, 0, 0], ["Ru", "16d", 0.5, 0.5, 0.5], ["O", "8a", 0.125, 0.125, 0.125], ["O", "48f", 0.4193, 0.125, 0.125]], "relaxed_in": "r²SCAN", "starting_structure": "a calculated one from the Materials Project"}, "values": {"magnetic_order_without_4f_moments": "antiferromagnetic", "kind_of_order_is_decided_in_this_method": false, "net_moment_without_4f_moments_μB_per_formula_unit": 0.0, "site_moments_without_4f_moments_μB": {"Ru": [1.18, -1.18], "O2": [0.09, -0.09, 0.0]}, "list_of_orders": [{"order": "the ground state's order (spins opposed in 2/3 of the Ru–Ru pairs at 3.67 Å and 1/3 at 6.36 Å)", "energy_meV_per_magnetic_atom": -82}, {"order": "spins opposed in 2/3 of the Ru–Ru pairs at 3.67 Å and 2/3 at 6.36 Å", "energy_meV_per_magnetic_atom": -81}, {"order": "spins opposed in half of the Ru–Ru pairs at 3.67 Å and half at 6.36 Å", "energy_meV_per_magnetic_atom": -61}, {"order": "spins opposed in 1/3 of the Ru–Ru pairs at 3.67 Å and 2/3 at 6.36 Å", "energy_meV_per_magnetic_atom": -39}, {"order": "parallel spins", "energy_meV_per_magnetic_atom": 0}]}, "measured": ["The measured magnetic order of its Nd atoms is antiferromagnetic, with the Nd moments all-in/all-out, at 0.4 K, by neutron diffraction, on a powder (Ku et al., arXiv:1803.07363, 2018). The calculation holds the 4f electrons of Nd in the core, and so leaves out their moments.", "The measured magnetic order of its Ru atoms is antiferromagnetic, at 0.4 K, by neutron diffraction, on a polycrystal (Ku et al., arXiv:1803.07363, 2018).", "The measured ordered moment of its Nd atoms is 1.54 μB, at 0.4 K, by neutron diffraction, on a powder (Ku et al., arXiv:1803.07363, 2018). The calculation holds the 4f electrons of Nd in the core, and so leaves out their moments.", "A real order can be non-collinear, or repeat over a longer distance than any of the few arrangements that are calculated.", "An ordered moment that is measured by neutrons includes the orbital part, and in an antiferromagnet is lowered by zero-point fluctuations of the spins, while a calculated one is the spin within a sphere."], "ground_state": {"method": "r²SCAN", "program": "our DFT code", "energy_above_hull_meV_per_atom": 3}, "notes_on_the_results": {"notes": ["By their coarse meshes of k-points, the list's energies can be several meV off.", "The magnetic order is undecided, since the states that were compared may fill their orbitals differently. The values are for the one that ends lowest. Spins are opposed in 2/3 of the Ru–Ru pairs at 3.67 Å.", "This is the lowest state found from 14 collinear starts. The list's distances and energies, per Ru, are from rougher runs with fewer k-points, on the structure relaxed from parallel spins. With the two compared states relaxed and with the full k-points, this state lies 87 meV per Ru below parallel spins. The list leaves out the state without moments, which lies at +303.", "This order drops a symmetry axis through the Ru ions, whose partly filled d level can then take a filling of its orbitals that parallel spins may have missed. So its difference from parallel spins may not be a coupling of the spins, and the order is in doubt.", "In its magnetic order, a distortion shifts atoms by up to 0.02 Å, which is averaged out in the structure that is given.", "Without a U, the gap in r²SCAN of a compound with moments on an open d shell can be several times too narrow.", "The ground state leaves out spin–orbit coupling, which is strong on Ru, and can change or remove the moments, and with them the order and any gap."]}}